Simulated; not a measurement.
{"material": "Pm-3m TbMg(100) on R-3m MoB₂(10-14)", "family": "joints between two conductors", "design": {"substrate": "MoB2", "film": "TbMg", "fit": 1}, "method": "One abrupt interface between two stoichiometric slabs in vacuum, at 0 K, with the film strained to the substrate. Indices are on the axes of each space group's standard setting. Each crystal was relaxed beforehand in r²SCAN+rVV10 in VASP. The learned potential PET-MAD ranked its faces and endings, and with D3 chose the arrangement, and but for magnetic metals and some other magnets set the film's thinning and inner displacements and each slab's far face, which DFT holds as they are. r²SCAN+rVV10 in our DFT code (PAW, 480 eV, dipole correction) relaxed up to 6 Å on each side of the interface, and the same atoms of each slab alone, for up to three pairs of endings. The values are those of the pair with the highest work of separation less the cost of its two cuts, which is the potential's less what the bare slabs gain in DFT.", "check_against_measurements": {"summary": "The works were compared with published values for 30 pairs. The 6 pairs of solid elements, whose values rest on estimated surface energies, were 0.27 J/m² off (root mean square), but the 24 of a metal on a carbide, nitride or boride, mostly measured as liquid drops and then raised by 28% (the median by which the solid metals' calculated surface energies exceed their liquids' measured surface tensions), were 1.3 J/m² too high on average, and their differences hardly beat predicting none (1.15 against 1.26 J/m²). The work functions of 41 faces, nearly all of elements, were 0.31 eV off, and 0.11 eV too low on average. Works between other compounds, and the distance, are unchecked. About a fifth of the library was added after this comparison: most of its magnets, ordered alloys and semimetals, every crystal of over 24 atoms, and those with Pr, Nd or a noble gas.", "properties": {"work of separation": {"bar": "missed, with an error in a change of 1.18 J/m², against a bar of 0.45 and 1.44 for predicting no change", "least_change_taken_as_resolved": "1.45 J/m²"}, "contact potential": {"bar": "missed, with an error in a change of 0.41 eV, against a bar of 0.30 and 0.82 for predicting no change", "least_change_taken_as_resolved": "0.45 eV"}}}, "known_limit": "Where our DFT code holds a lanthanide's 4f shell in the core, it uses pslibrary's PAW files with an added f projector. That projector was set by agreement with VASP, so a repeat in VASP isn't wholly independent.", "warnings": ["The 4f electrons of Tb are held in the core, as for a trivalent atom, by pslibrary's PAW files with an added f projector that was set by agreement with VASP.", "Nothing tests how far the two crystals would react in time, or whether this interface could be grown. Other faces, endings or oxygen contents can give very different values."], "substrate": {"formula": "MoB2", "space_group": "R-3m", "lattice_lengths_A": [3.009, 3.009, 20.905], "face": "(10-14)", "cells_in_the_ending": 1, "outer_planes_before_relaxing": "MoB₂, MoB₂ at 1.0 Å, MoB₂ at 2.4 Å", "on_the_relaxed_bare_face": "each element's outermost atom lies at a depth of 0.0 Å for B and 0.1 Å for Mo", "bare_work_function_eV": 4.83}, "film": {"formula": "TbMg", "space_group": "Pm-3m", "lattice_lengths_A": [3.788, 3.788, 3.788], "face": "(100)", "cells_in_the_ending": 1, "outer_planes_before_relaxing": "Tb, Mg at 1.9 Å", "on_the_relaxed_bare_face": "each element's outermost atom lies at a depth of 0.0 Å for Tb and 1.8 Å for Mg", "note": "The lattice lengths are the unstrained crystal's, and the bare levels the strained film's.", "bare_work_function_eV": 2.9}, "fit": "8 cells of TbMg(100) on 5 of MoB₂(10-14), with [010] along [20-2-1], in 117.2 Å² and 214 atoms; the film is strained by +2.8% and −0.7% in the plane and −1.1% along its normal", "values": {"work_of_separation_J_per_m2": 3.16, "shortest_distance_across_A": 2.39, "contact_potential_eV": -1.93}, "standard_errors": {}, "definitions": {"work_of_separation_J_per_m2": "The energy to part the interface into two relaxed slabs, with the film still strained.", "shortest_distance_across_A": "The shortest distance between an atom of the substrate and one of the film.", "contact_potential_eV": "The film's work function less the substrate's, on the bare faces that join."}, "search": ["the learned potential PET-MAD, with D3's dispersion, relaxed 32 placings of 2 pairs of endings, and has a work of separation of 3.27 J/m² for this one", "MoB₂ ends, before relaxing and in one cell of its face, in MoB₂, MoB₂ at 1.0 Å, MoB₂ at 2.4 Å", "TbMg ends, before relaxing and in one cell of its face, in Tb, Mg at 1.9 Å", "the potential has no spin, and was given Y in place of Tb"], "other_endings": ["in the same DFT with TbMg ending in Mg, Tb at 1.9 Å, which ranks 0.65 J/m² behind: contact potential −1.23 eV and work of separation 2.51 J/m², with a bare work function of 3.60 eV for TbMg and Mg–B nearest across (its joined cell's furthest atom, of Tb, moved 1.70 Å; less sure, for a rearranged joined cell and a slab that may have changed form)"], "bonding": "shortest distance across 2.39 Å (Tb–B, the film's atom first); contacts within 1.17 times their covalent radii and 0.7 Å of both atoms' shortest: Tb–B 18.8 per nm² at 2.39–3.01 Å, Tb–Mo 5.1 per nm² at 3.05–3.08 Å", "structure": {"cell_A": [[0.0, 7.787, 0.0], [-15.047, 0.0, 0.0], [0.0, 0.0, 38.4]], "symbols": "B Mo B B Mo B B Mo B B Mo B B Mo B B Mo B B Mo B B Mo B B Mo B B Mo B B Mo B B Mo B B Mo B B Mo B B Mo B B Mo B B Mo B B Mo B B Mo B B Mo B B Mo B B Mo B B Mo B B Mo B B Mo B B Mo B B Mo B B Mo B B Mo B B Mo B B Mo B B Mo B B Mo B B Mo B B Mo B B Mo B B Mo B B Mo B B Mo B B Mo B B Mo B B Mo B B Mo B B Mo B B Mo B B Mo B B Mo B B Mo B B Mo B B Mo B Mg Tb Mg Tb Mg Tb Mg Tb Mg Tb Mg Tb Mg Tb Mg Tb Mg Tb Mg Tb Mg Tb Mg Tb Mg Tb Mg Tb Mg Tb Mg Tb Mg Tb Mg Tb Mg Tb Mg Tb Mg Tb Mg Tb Mg Tb Mg Tb Mg Tb Mg Tb Mg Tb Mg Tb Mg Tb Mg Tb Mg Tb Mg Tb", "substrate_atoms": 150, "positions_from_the_learned_potential_A": [[-12.04, 6.72, 6.67], [-10.53, 0.64, 6.6], [-12.04, 2.35, 6.51], [-10.53, 2.85, 7.08], [-9.03, 4.54, 7.46], [-10.54, 6.29, 7.32], [-10.53, 7.71, 8.73], [-12.04, 1.7, 8.79], [-10.53, 3.51, 8.82], [-9.03, 3.86, 9.63], [-10.53, 5.7, 9.72], [-9.03, 7.49, 9.78], [-12.04, 1.07, 11.04], [-10.53, 2.88, 11.11], [-12.04, 4.71, 11.17], [-10.54, 5.05, 11.98], [-9.04, 6.88, 12.04], [-10.54, 0.9, 12.1], [-10.54, 2.25, 13.36], [-12.04, 4.07, 13.46], [-10.54, 5.87, 13.54], [-9.04, 6.23, 14.32], [-10.54, 0.25, 14.37], [-9.03, 2.06, 14.38], [-12.03, 3.44, 15.77], [-10.51, 5.21, 15.81], [-12.02, 6.95, 16.01], [-10.49, 7.41, 16.66], [-9.05, 1.38, 16.55], [-10.46, 3.11, 16.63], [-9.03, 6.72, 6.67], [-7.52, 0.64, 6.6], [-9.03, 2.35, 6.51], [-7.52, 2.85, 7.08], [-6.02, 4.54, 7.46], [-7.53, 6.29, 7.32], [-7.53, 7.71, 8.73], [-9.03, 1.7, 8.79], [-7.52, 3.51, 8.82], [-6.02, 3.86, 9.63], [-7.52, 5.7, 9.72], [-6.02, 7.49, 9.78], [-9.03, 1.07, 11.04], [-7.52, 2.88, 11.11], [-9.03, 4.71, 11.17], [-7.53, 5.06, 11.96], [-6.02, 6.88, 12.02], [-7.53, 0.9, 12.07], [-7.53, 2.25, 13.34], [-9.04, 4.07, 13.42], [-7.53, 5.89, 13.5], [-6.02, 6.25, 14.29], [-7.53, 0.26, 14.32], [-6.02, 2.04, 14.36], [-9.05, 3.44, 15.69], [-7.52, 5.22, 15.69], [-9.01, 6.95, 15.96], [-7.5, 7.49, 16.47], [-6.02, 1.39, 16.59], [-7.5, 3.03, 16.29], [-6.02, 6.72, 6.67], [-4.51, 0.64, 6.6], [-6.02, 2.35, 6.51], [-4.51, 2.85, 7.08], [-3.01, 4.54, 7.46], [-4.52, 6.29, 7.32], [-4.52, 7.71, 8.73], [-6.02, 1.7, 8.79], [-4.52, 3.51, 8.82], [-3.01, 3.86, 9.63], [-4.51, 5.7, 9.72], [-3.01, 7.49, 9.78], [-6.02, 1.07, 11.04], [-4.51, 2.88, 11.11], [-6.02, 4.71, 11.17], [-4.51, 5.06, 11.96], [-3.0, 6.88, 12.04], [-4.51, 0.9, 12.07], [-4.51, 2.25, 13.34], [-6.02, 4.06, 13.4], [-4.51, 5.89, 13.5], [-3.0, 6.23, 14.32], [-4.51, 0.26, 14.32], [-3.01, 2.06, 14.38], [-6.02, 3.44, 15.63], [-4.52, 5.22, 15.69], [-6.02, 6.96, 15.96], [-4.53, 7.49, 16.47], [-2.99, 1.38, 16.54], [-4.54, 3.03, 16.29], [-3.01, 6.72, 6.67], [-1.51, 0.64, 6.6], [-3.01, 2.35, 6.51], [-1.5, 2.85, 7.08], [-15.05, 4.54, 7.46], [-1.51, 6.29, 7.32], [-1.51, 7.71, 8.73], [-3.01, 1.7, 8.79], [-1.51, 3.51, 8.82], [-0.0, 3.86, 9.63], [-1.5, 5.7, 9.72], [-0.0, 7.49, 9.78], [-3.01, 1.07, 11.04], [-1.5, 2.88, 11.11], [-3.01, 4.71, 11.17], [-1.5, 5.05, 11.98], [-15.04, 6.88, 12.05], [-1.5, 0.9, 12.1], [-1.5, 2.25, 13.36], [-3.0, 4.07, 13.42], [-1.49, 5.87, 13.54], [-15.05, 6.22, 14.38], [-1.5, 0.25, 14.37], [-0.0, 2.07, 14.43], [-2.99, 3.44, 15.69], [-1.53, 5.21, 15.81], [-3.03, 6.96, 15.96], [-1.55, 7.41, 16.67], [-0.0, 1.37, 16.54], [-1.58, 3.11, 16.63], [-0.0, 6.72, 6.67], [-13.54, 0.64, 6.6], [-0.0, 2.35, 6.51], [-13.54, 2.85, 7.08], [-12.04, 4.54, 7.46], [-13.55, 6.29, 7.32], [-13.54, 7.71, 8.73], [-15.05, 1.7, 8.79], [-13.54, 3.51, 8.82], [-12.04, 3.86, 9.63], [-13.54, 5.7, 9.72], [-12.04, 7.49, 9.78], [-15.05, 1.07, 11.04], [-13.54, 2.88, 11.11], [-15.05, 4.71, 11.17], [-13.54, 5.05, 11.99], [-12.04, 6.88, 12.05], [-13.54, 0.9, 12.12], [-13.54, 2.25, 13.38], [-15.04, 4.07, 13.46], [-13.54, 5.87, 13.56], [-12.04, 6.22, 14.38], [-13.54, 0.25, 14.39], [-12.04, 2.07, 14.43], [-0.01, 3.44, 15.77], [-13.54, 5.21, 15.84], [-0.01, 6.95, 16.01], [-13.54, 7.4, 16.72], [-12.03, 1.37, 16.54], [-13.54, 3.11, 16.68], [-13.53, 5.28, 31.89], [-0.37, 3.33, 29.97], [-13.53, 5.28, 28.08], [-0.36, 3.33, 26.22], [-13.53, 5.28, 24.35], [-0.36, 3.27, 22.55], [-13.53, 5.25, 20.9], [-0.18, 3.59, 18.62], [-9.77, 5.28, 31.89], [-11.65, 3.33, 29.97], [-9.77, 5.28, 28.08], [-11.65, 3.33, 26.22], [-9.77, 5.28, 24.35], [-11.66, 3.27, 22.56], [-9.92, 5.25, 20.81], [-11.84, 3.59, 18.62], [-6.01, 5.28, 31.89], [-7.89, 3.33, 29.97], [-6.01, 5.28, 28.08], [-7.89, 3.33, 26.22], [-6.01, 5.28, 24.35], [-7.87, 3.29, 22.42], [-6.01, 5.25, 20.5], [-8.29, 3.57, 18.54], [-2.25, 5.28, 31.89], [-4.13, 3.33, 29.97], [-2.24, 5.28, 28.08], [-4.13, 3.33, 26.22], [-2.25, 5.28, 24.35], [-4.15, 3.29, 22.42], [-2.1, 5.25, 20.81], [-3.73, 3.56, 18.53], [-13.53, 1.39, 31.89], [-0.37, 7.23, 29.97], [-13.53, 1.39, 28.08], [-0.36, 7.23, 26.22], [-13.53, 1.39, 24.35], [-0.36, 7.3, 22.53], [-13.53, 1.43, 20.56], [-0.18, 7.01, 18.71], [-9.77, 1.39, 31.89], [-11.65, 7.23, 29.97], [-9.77, 1.39, 28.08], [-11.65, 7.23, 26.22], [-9.77, 1.39, 24.35], [-11.66, 7.3, 22.53], [-9.91, 1.43, 20.48], [-11.84, 7.0, 18.71], [-6.01, 1.39, 31.89], [-7.89, 7.23, 29.97], [-6.01, 1.39, 28.08], [-7.89, 7.23, 26.22], [-6.01, 1.39, 24.35], [-7.88, 7.27, 22.41], [-6.01, 1.43, 20.15], [-8.26, 7.02, 18.67], [-2.25, 1.39, 31.89], [-4.13, 7.23, 29.97], [-2.24, 1.39, 28.08], [-4.13, 7.23, 26.22], [-2.25, 1.39, 24.35], [-4.15, 7.27, 22.41], [-2.11, 1.43, 20.48], [-3.75, 7.01, 18.66]], "relaxed_positions_A": [[-12.04, 6.72, 6.67], [-10.53, 0.64, 6.6], [-12.04, 2.35, 6.51], [-10.53, 2.85, 7.08], [-9.03, 4.54, 7.46], [-10.54, 6.29, 7.32], [-10.53, 7.71, 8.73], [-12.04, 1.7, 8.79], [-10.53, 3.51, 8.82], [-9.03, 3.86, 9.63], [-10.53, 5.7, 9.72], [-9.03, 7.49, 9.78], [-12.04, 1.07, 11.04], [-10.53, 2.88, 11.11], [-12.04, 4.71, 11.17], [-10.54, 5.05, 11.99], [-9.04, 6.88, 12.05], [-10.54, 0.9, 12.11], [-10.54, 2.24, 13.38], [-12.04, 4.06, 13.47], [-10.54, 5.87, 13.55], [-9.03, 6.23, 14.33], [-10.53, 0.24, 14.39], [-9.02, 2.05, 14.4], [-12.03, 3.45, 15.77], [-10.51, 5.23, 15.81], [-12.02, 6.98, 16.01], [-10.49, 7.45, 16.66], [-9.05, 1.4, 16.59], [-10.47, 3.12, 16.6], [-9.03, 6.72, 6.67], [-7.52, 0.64, 6.6], [-9.03, 2.35, 6.51], [-7.52, 2.85, 7.08], [-6.02, 4.54, 7.46], [-7.53, 6.29, 7.32], [-7.53, 7.71, 8.73], [-9.03, 1.7, 8.79], [-7.52, 3.51, 8.82], [-6.02, 3.86, 9.63], [-7.52, 5.7, 9.72], [-6.02, 7.49, 9.78], [-9.03, 1.07, 11.04], [-7.52, 2.88, 11.11], [-9.03, 4.71, 11.17], [-7.53, 5.06, 11.97], [-6.02, 6.88, 12.04], [-7.53, 0.9, 12.08], [-7.53, 2.24, 13.35], [-9.03, 4.05, 13.43], [-7.52, 5.87, 13.52], [-6.02, 6.24, 14.31], [-7.52, 0.25, 14.34], [-6.02, 2.03, 14.38], [-9.03, 3.45, 15.7], [-7.52, 5.22, 15.71], [-9.01, 6.98, 15.98], [-7.51, 7.51, 16.5], [-6.02, 1.41, 16.62], [-7.49, 3.07, 16.39], [-6.02, 6.72, 6.67], [-4.51, 0.64, 6.6], [-6.02, 2.35, 6.51], [-4.51, 2.85, 7.08], [-3.01, 4.54, 7.46], [-4.52, 6.29, 7.32], [-4.52, 7.71, 8.73], [-6.02, 1.7, 8.79], [-4.52, 3.51, 8.82], [-3.01, 3.86, 9.63], [-4.51, 5.7, 9.72], [-3.01, 7.49, 9.78], [-6.02, 1.07, 11.04], [-4.51, 2.88, 11.11], [-6.02, 4.71, 11.17], [-4.51, 5.06, 11.97], [-3.0, 6.88, 12.05], [-4.51, 0.9, 12.08], [-4.51, 2.24, 13.35], [-6.02, 4.05, 13.41], [-4.51, 5.87, 13.52], [-3.01, 6.23, 14.33], [-4.52, 0.25, 14.34], [-3.02, 2.05, 14.4], [-6.02, 3.44, 15.65], [-4.52, 5.22, 15.71], [-6.02, 6.95, 16.02], [-4.53, 7.51, 16.5], [-2.99, 1.4, 16.59], [-4.55, 3.07, 16.39], [-3.01, 6.72, 6.67], [-1.51, 0.64, 6.6], [-3.01, 2.35, 6.51], [-1.5, 2.85, 7.08], [-15.05, 4.54, 7.46], [-1.51, 6.29, 7.32], [-1.51, 7.71, 8.73], [-3.01, 1.7, 8.79], [-1.51, 3.51, 8.82], [-0.0, 3.86, 9.63], [-1.5, 5.7, 9.72], [-0.0, 7.49, 9.78], [-3.01, 1.07, 11.04], [-1.5, 2.88, 11.11], [-3.01, 4.71, 11.17], [-1.5, 5.05, 11.99], [-15.04, 6.88, 12.07], [-1.5, 0.9, 12.11], [-1.5, 2.24, 13.38], [-3.01, 4.05, 13.43], [-1.5, 5.87, 13.55], [-15.05, 6.23, 14.37], [-1.51, 0.24, 14.39], [-0.01, 2.06, 14.44], [-3.01, 3.45, 15.7], [-1.53, 5.23, 15.81], [-3.03, 6.98, 15.97], [-1.54, 7.45, 16.66], [0.01, 1.39, 16.58], [-1.57, 3.12, 16.6], [-0.0, 6.72, 6.67], [-13.54, 0.64, 6.6], [-0.0, 2.35, 6.51], [-13.54, 2.85, 7.08], [-12.04, 4.54, 7.46], [-13.55, 6.29, 7.32], [-13.54, 7.71, 8.73], [-15.05, 1.7, 8.79], [-13.54, 3.51, 8.82], [-12.04, 3.86, 9.63], [-13.54, 5.7, 9.72], [-12.04, 7.49, 9.78], [-15.05, 1.07, 11.04], [-13.54, 2.88, 11.11], [-15.05, 4.71, 11.17], [-13.54, 5.05, 11.99], [-12.04, 6.88, 12.07], [-13.54, 0.9, 12.12], [-13.54, 2.23, 13.39], [-15.05, 4.06, 13.47], [-13.54, 5.87, 13.57], [-12.04, 6.23, 14.37], [-13.54, 0.24, 14.42], [-12.03, 2.06, 14.44], [-0.01, 3.44, 15.77], [-13.54, 5.23, 15.84], [-0.01, 6.98, 16.01], [-13.54, 7.43, 16.71], [-12.05, 1.39, 16.58], [-13.54, 3.12, 16.64], [-13.54, 5.28, 31.87], [-0.37, 3.34, 29.94], [-13.54, 5.28, 28.05], [-0.37, 3.34, 26.19], [-13.54, 5.28, 24.32], [-0.36, 3.24, 22.53], [-13.54, 5.26, 20.9], [-0.17, 3.66, 18.61], [-9.78, 5.28, 31.87], [-11.66, 3.34, 29.94], [-9.77, 5.28, 28.05], [-11.66, 3.34, 26.19], [-9.78, 5.28, 24.32], [-11.67, 3.24, 22.53], [-9.94, 5.27, 20.85], [-11.86, 3.66, 18.61], [-6.01, 5.28, 31.87], [-7.9, 3.34, 29.94], [-6.01, 5.28, 28.05], [-7.89, 3.34, 26.19], [-6.01, 5.28, 24.32], [-7.89, 3.26, 22.39], [-6.01, 5.24, 20.57], [-8.31, 3.6, 18.61], [-2.25, 5.28, 31.87], [-4.14, 3.34, 29.94], [-2.25, 5.28, 28.05], [-4.13, 3.34, 26.19], [-2.25, 5.28, 24.32], [-4.14, 3.26, 22.39], [-2.09, 5.27, 20.85], [-3.72, 3.6, 18.61], [-13.54, 1.39, 31.87], [-0.37, 7.23, 29.94], [-13.54, 1.39, 28.05], [-0.37, 7.23, 26.19], [-13.54, 1.39, 24.32], [-0.36, 7.33, 22.51], [-13.54, 1.43, 20.54], [-0.2, 6.97, 18.72], [-9.78, 1.39, 31.87], [-11.66, 7.23, 29.94], [-9.77, 1.39, 28.05], [-11.66, 7.23, 26.19], [-9.78, 1.39, 24.32], [-11.67, 7.33, 22.51], [-9.93, 1.43, 20.46], [-11.83, 6.98, 18.72], [-6.01, 1.39, 31.87], [-7.9, 7.23, 29.94], [-6.01, 1.39, 28.05], [-7.89, 7.23, 26.19], [-6.01, 1.39, 24.32], [-7.88, 7.31, 22.37], [-6.01, 1.48, 20.1], [-8.2, 7.03, 18.74], [-2.25, 1.39, 31.87], [-4.14, 7.23, 29.94], [-2.25, 1.39, 28.05], [-4.13, 7.23, 26.19], [-2.25, 1.39, 24.32], [-4.15, 7.31, 22.37], [-2.1, 1.43, 20.46], [-3.83, 7.03, 18.74]], "largest_force_eV_per_A": 0.034}, "run_times": ["structure search with the learned potential PET-MAD and D3 (214 atoms): 545 s on 16 vCPUs (AMD EPYC).", "r²SCAN+rVV10 relaxation of a slab in our DFT code, 5 runs (64 to 214 atoms): 31 to 602 s each on 16 vCPUs (AMD EPYC, Intel Xeon).", "r²SCAN+rVV10 single point of a slab in our DFT code, 5 runs (64 to 214 atoms): 18 to 395 s each on 16 vCPUs (AMD EPYC, Intel Xeon)."]}